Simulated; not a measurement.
{"formula": "Gd(SH)S", "space_group": "P2_1/m", "property": "relaxed structure and formation energy", "method": {"name": "r²SCAN", "program": "dft", "known_error": "On compounds other than oxides and halides in our tests, it missed measured formation enthalpies by 0.06 eV per atom and volumes by 1.6% on average. Its competing phases and elements may have used any of our builds. Put on one zero, their energies agreed within 0.13 meV per atom in nine of ten, but about one magnetic run in fifty ended in another state."}, "notes": ["A learned potential took the relaxation's first steps, and DFT finished it. No distortion of lower symmetry was looked for, except any that an order of spins or orbitals brings, so the crystal may be unstable against one.", "The hull is built from a list of measured and predicted phases of these elements, in the same method. Most of those were relaxed by a learned potential and then loosely by DFT, which in a few left the potential's cell as it was.", "The formation energy leaves out zero-point energy, which matters with so much hydrogen.", "A label such as S1 counts that element's sites, in the structure's order.", "Our list of phases has no other structure of this formula, so none was compared.", "Its gap is called direct or indirect in the zone of the magnetic cell, which is twice as large as the crystal's primitive cell and folds its bands.", "The gap in r²SCAN is typically 20 to 30% too narrow, by our tests.", "r²SCAN can choose the wrong magnetic order, or give one to a crystal that really has none."], "structure": {"cell": {"a": 5.419, "b": 4.239, "c": 7.278, "beta": 109.23}, "sites": [["Gd", "2e", 0.1698, 0.25, 0.3178], ["H", "2e", 0.506, 0.25, 0.9236], ["S", "2e", 0.7218, 0.25, 0.4265], ["S", "2e", 0.7597, 0.25, 0.9392]], "relaxed_in": "r²SCAN", "before_relaxation": {"source": "a calculated one, made by putting other elements into a structure from the Materials Project or the Crystallography Open Database and relaxing it with the learned potential PET-OMat", "space_group": "P2_1/m", "cell": {"a": 5.437, "b": 4.245, "c": 7.311, "beta": 109.09}, "sites": [["Gd", "2e", 0.1708, 0.25, 0.3193], ["H", "2e", 0.5093, 0.25, 0.9231], ["S", "2e", 0.7223, 0.25, 0.4262], ["S", "2e", 0.7634, 0.25, 0.9381]]}}, "values": {"formation_energy_eV_per_atom": -1.539, "energy_above_hull_meV_per_atom": 0, "cohesive_energy_eV_per_atom": 4.6, "band_gap_eV": 2.46, "gap_is_direct": true, "least_direct_gap_eV": 2.46, "density_g_per_cm3": 4.68, "volume_Å3_per_atom": 19.73, "magnetic_order": "antiferromagnetic", "kind_of_order_is_decided_in_this_method": true, "net_moment_μB_per_formula_unit": 0.0, "dimensions_of_bonding": 3, "is_polar": false, "nearest_neighbours_Å": {"H–S": 1.34, "Gd–S": 2.75}, "neighbours": {"Gd": "7 S at 2.75 to 2.93 Å", "H": "1 S at 1.34 Å, facing 2 S at 2.92 Å (S–H···S 125°)", "S1": "4 Gd (2 at 2.75, 1 at 2.79 and 1 at 2.83 Å)", "S2": "1 H at 1.34 Å and 3 Gd (1 at 2.92 and 2 at 2.93 Å)"}, "lowest_mixture_of_other_formulas": [{"formula": "Gd2S3", "space_group": "Pnma", "share_of_atoms": 0.625, "formation_energy_eV_per_atom": -2.356, "structure_is_from": "the Materials Project"}, {"formula": "H2S", "space_group": "Pbcm", "share_of_atoms": 0.375, "formation_energy_eV_per_atom": -0.171, "structure_is_from": "the Materials Project"}], "energy_above_that_mixture_meV_per_atom": -2}, "notes_on_the_results": {"notes": ["Through its 7 S, Gd shares edges with 8 Gd, and corners with 2 Gd.", "The formation energy is relative to ferromagnetic hcp Gd, H₂ molecules and orthorhombic S₈.", "The relaxed crystal is itself among the listed phases, one built by analogy with a form of GdO₂H."]}, "run_times": {"relaxation_and_ground_state": ["r²SCAN single point, 19 runs (spin-polarised): from 5 s (8 atoms, 40 k-points, light settings) to 16 s (16 atoms, 24 k-points, light settings) on 4 vCPUs, summing to 2.9 min.", "r²SCAN single point, 2 runs (spin-polarised): 9 s (8 atoms, 240 k-points) and 19 s (16 atoms, 120 k-points) on 16 vCPUs (AMD EPYC).", "r²SCAN relaxation (8 atoms, 72 k-points, spin-polarised, 7 steps): 9 s on 16 vCPUs (AMD EPYC).", "r²SCAN single point with band energies, 3 runs (16 atoms, 120 k-points, spin-polarised): from 17 s (bands at 15 k-points) to 40 s (bands at 144 k-points) on 16 vCPUs (AMD EPYC), summing to 77 s.", "Together these used 42 vCPU-minutes."]}}